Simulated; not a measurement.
{"formula": "Hf2AsP", "space_group": "P6_3/mmc", "property": "relaxed structure and formation energy", "method": {"name": "r²SCAN", "program": "dft", "known_error": "On compounds other than oxides and halides in our tests, it missed measured formation enthalpies by 0.06 eV per atom and volumes by 1.6% on average. Its competing phases and elements may have used one too. Put on one zero, their energies agreed within 0.13 meV per atom in nine of ten, but about one magnetic run in fifty ended in another state."}, "notes": ["A learned potential took the relaxation's first steps, and DFT finished it. No distortion of lower symmetry was looked for, except any that an order of spins or orbitals brings, so the crystal may be unstable against one.", "The values with spin–orbit coupling rest on a further run, with no atom moved. All the others leave it out.", "The hull is built from a list of measured and predicted phases of these elements, in the same method. Most of those were relaxed by a learned potential and then loosely by DFT, which in a few left the potential's cell as it was.", "In our tests the cohesive energies of 22 transition metals missed by 0.4 eV per atom on average, and a compound carries its elements' errors in proportion.", "The states at the Fermi level are averaged over about 0.1 eV.", "Our list of phases has no other structure of this formula, so none was compared."], "structure": {"cell": {"a": 3.716, "c": 12.517}, "sites": [["Hf", "4f", "1/3", "2/3", 0.6118], ["As", "2c", "1/3", "2/3", 0.25], ["P", "2a", 0, 0, 0]], "relaxed_in": "r²SCAN", "before_relaxation": {"source": "a calculated one from the Alexandria database", "space_group": "P6_3/mmc", "cell": {"a": 3.719, "c": 12.616}, "sites": [["Hf", "4f", "1/3", "2/3", 0.6112], ["As", "2c", "1/3", "2/3", 0.25], ["P", "2a", 0, 0, 0]]}}, "values": {"formation_energy_eV_per_atom": -1.352, "energy_above_hull_meV_per_atom": 0, "cohesive_energy_eV_per_atom": 6.1, "band_gap_eV": 0.0, "states_at_fermi_level_per_eV_per_atom": 0.23, "unenhanced_sommerfeld_coefficient_mJ_per_K2_per_mol_of_atoms": 0.55, "density_g_per_cm3": 10.27, "volume_Å3_per_atom": 18.71, "magnetic_order": "none", "formation_energy_with_spin_orbit_eV_per_atom": -1.352, "band_gap_with_spin_orbit_eV": 0.0, "states_at_fermi_level_with_spin_orbit_per_eV_per_atom": 0.23, "dimensions_of_bonding": 3, "is_polar": false, "nearest_neighbours_Å": {"Hf–P": 2.56, "Hf–As": 2.76}, "neighbours": {"Hf": "3 P at 2.56 Å, 3 As at 2.76 Å and 10 Hf (1 at 3.46, 3 at 3.53 and 6 at 3.72 Å) [HfP₃As₃ octahedron, angles 85 to 93°]", "As": "6 Hf at 2.76 Å", "P": "6 Hf at 2.56 Å"}, "lowest_mixture_of_other_formulas": [{"formula": "Hf4As3P", "space_group": "P-3m1", "share_of_atoms": 0.667, "formation_energy_eV_per_atom": -1.251, "structure_is_from": "OQMD"}, {"formula": "HfP", "space_group": "P6_3/mmc", "share_of_atoms": 0.333, "formation_energy_eV_per_atom": -1.437, "structure_is_from": "the Materials Project"}], "energy_above_that_mixture_meV_per_atom": -39}, "notes_on_the_results": {"notes": ["Through its 3 As and 3 P, Hf shares a face with 1 Hf, edges with 9 Hf, and corners with 9 Hf (Hf–As/P–Hf 134 to 180°).", "The formation energy is relative to hcp Hf, black As (not its usual form) and black P (measured enthalpies usually start from red P or else from white P, which lies higher).", "The relaxed crystal is itself among the listed phases, one built by analogy with a form of Hf₂SbP.", "No lower state came from starting with parallel spins.", "Its electrons could fill whole bands, but these overlap the next by at least 1.04 eV."]}, "run_times": {"relaxation_and_ground_state": ["The learned potential PET-MAD, first guess at the structure, which DFT may not use (8 atoms): 18 s on 4 vCPUs (AMD EPYC).", "r²SCAN single point, 5 runs (8 atoms): from 7 s (300 k-points, light settings) to 19 s (676 k-points) on 4 vCPUs (AMD EPYC), summing to 63 s.", "r²SCAN relaxation (8 atoms, 300 k-points, 5 steps): 16 s on 4 vCPUs (AMD EPYC).", "r²SCAN single point with band energies (8 atoms, 484 k-points, bands at 144 k-points): 34 s on 4 vCPUs (AMD EPYC).", "r²SCAN single point with density of states (8 atoms, 192 k-points, 1,536-point k-mesh for the density of states): 19 s on 4 vCPUs (AMD EPYC).", "r²SCAN+SOC single point with density of states (8 atoms, 192 k-points, 1,536-point k-mesh for the density of states): 20 s on 16 vCPUs (AMD EPYC).", "Together these used 15 vCPU-minutes."]}}